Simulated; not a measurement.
{"material": "amorphous In₂O₃ on monolayer MoS₂", "family": "amorphous insulators on monolayer channels", "design": {"channel": "MoS2", "host": "In", "guest": null, "share": 0.1, "nitrogen": 0}, "what": "one periodic stack of amorphous In₂O₃ and monolayer MoS₂, with two interfaces", "formula": "In52Mo12H8O82S24", "method": "A stack is periodic, with one perfect trigonal prismatic sheet of 12 formula units between the two faces of a film of the insulator. The film was melted and quenched alone by the learned potential PET-MAD, with every mass set to 25 u, and four hydrogens on each face, which extra anions balance (two H₂O in an oxide). Restraints kept it within 21 Å, the anions apart, and each hydrogen on an anion near its face. That potential, with D3's dispersion, laid the sheet on the film and set the stack's height. Then r²SCAN+rVV10 relaxed its atoms for up to about eight steps at Γ, and r²SCAN at one other k-point lined up the sheet and the film's middle by the potentials at their atoms. The insulator's edges are medians over 6 cells of the glass alone, which PET-MAD quenched and r²SCAN relaxed. They are from PBE0 with 1/ε∞ of exact exchange, in one snapshot of PET-MAD's zero-point and 300 K vibrations. The sheet is cut from the 2H crystal, as r²SCAN+rVV10 relaxes that. Its edges are the free sheet's in HSE06, each moved as spin–orbit coupling moves r²SCAN's. The code is our DFT code, but for the crystal, the spin–orbit shifts and the glass's ε∞, which are VASP's.", "check_against_measurements": {"summary": "This method failed its check, against 20 barriers for holes by photoemission on MoS₂ and WS₂ of one or more layers. A change of insulator was 1.31 eV off (root mean square), where 0.5 was allowed and predicting no change gives 1.28. The values were 1.0 eV off, and the worst, one each of TiO₂ and ZnO, 2.5 eV. Three changes of channel on silica were 0.95 eV off, against 0.57. Six conduction edges by internal photoemission were from 0.4 eV too low to 1.4 eV too high. These figures are from before hydrogen was tethered to the anions in the melt. The channel's gap, which the barrier for electrons subtracts, is unchecked, as are the density, the permittivity and the bonds.", "properties": {}}, "caveats": ["The barriers rest on the dipoles of the film's faces, which the potential and the assumed amount of hydrogen set, and the standard errors leave that out. The potential feels no long-range field, and nothing keeps a film unpolarised. So a stack's barriers are for the film's middle, between faces whose own can differ by 2 eV. An insulator that is grown on a sheet may meet it quite differently, and its screening of the sheet's gap isn't included.", "A stack has a gap if r²SCAN gives it over 0.3 eV at its one k-point. The others are averaged in, and the mean is unsound if they are the majority.", "By our own rule, a cell is partly crystallised if its cations' strongest Bragg peak is over half a perfect crystal's. Glassy ones have 0.15 to 0.4 of it, and some lie between.", "The hybrid's gaps of these glasses can miss those of real films by about 2 eV either way. Silica's is 9.9 eV against a measured 8.9 (Afanas'ev and Stesmans, 2000).", "The quick quench leaves defects in some films, such as molecules of water, or silicon with under four anions."], "this_stack": {"electron_barrier_ev": -0.895, "hole_barrier_ev": 1.159, "r2scan_gap_at_one_k_point_ev": 1.554}, "mean_of_all_stacks": {"electron_barrier_ev": -0.743, "hole_barrier_ev": 1.008, "percent_with_a_gap": 100.0}, "partly_crystallised": false, "strongest_bragg_peak_of_the_cations": 0.48, "closest_pair_across_without_hydrogen": {"atoms": "S–O", "angstrom": 2.68}, "hydrogens_on_no_anion": 0, "oxygens_with_two_or_more_hydrogens": 0, "quench_ps": 15.3, "structure_from_learned_potential": {"lattice_angstrom": [[11.0, 0.0, 0.0], [-5.5, 9.526, 0.0], [0.0, 0.0, 26.361]], "sites_fractional": [["Mo", 0.1546, 0.667, 0.057], ["S", 0.8234, 0.3355, 0.9973], ["S", 0.8211, 0.3338, 0.1154], ["Mo", 0.3215, 0.0025, 0.0558], ["S", 0.9887, 0.6679, 0.998], ["S", 0.9883, 0.6671, 0.116], ["Mo", 0.1542, 0.1672, 0.0566], ["S", 0.8237, 0.8347, 0.9985], ["S", 0.8231, 0.835, 0.1164], ["Mo", 0.321, 0.5004, 0.0571], ["S", 0.988, 0.1673, 0.9978], ["S", 0.9886, 0.1682, 0.1157], ["Mo", 0.49, 0.835, 0.0571], ["S", 0.1549, 0.5005, 0.998], ["S", 0.1543, 0.5005, 0.116], ["Mo", 0.4882, 0.3349, 0.0557], ["S", 0.1534, 0.0005, 0.9972], ["S", 0.1562, 0.0023, 0.1155], ["Mo", 0.6566, 0.6681, 0.0574], ["S", 0.32, 0.334, 0.9977], ["S", 0.3219, 0.3338, 0.1155], ["Mo", 0.8229, 0.0005, 0.0569], ["S", 0.4886, 0.6677, 0.9988], ["S", 0.4887, 0.6679, 0.1162], ["Mo", 0.656, 0.1678, 0.0558], ["S", 0.3224, 0.8346, 0.9985], ["S", 0.3229, 0.8372, 0.1154], ["Mo", 0.8223, 0.5008, 0.0567], ["S", 0.4889, 0.1682, 0.9963], ["S", 0.4882, 0.1693, 0.1139], ["Mo", 0.9889, 0.8343, 0.0572], ["S", 0.6564, 0.5027, 0.9979], ["S", 0.6549, 0.4995, 0.1156], ["Mo", 0.9881, 0.334, 0.0567], ["S", 0.6564, 0.9994, 0.9976], ["S", 0.6568, 0.0024, 0.1154], ["O", 0.1265, 0.7934, 0.5561], ["In", 0.2102, 0.7124, 0.8313], ["O", 0.5975, 0.3271, 0.2693], ["O", 0.5896, 0.612, 0.4358], ["In", 0.9137, 0.8859, 0.7286], ["In", 0.4958, 0.4267, 0.2974], ["O", 0.1238, 0.0902, 0.5879], ["O", 0.7628, 0.8544, 0.4892], ["O", 0.9588, 0.3544, 0.4007], ["O", 0.0885, 0.3848, 0.6979], ["O", 0.4522, 0.2078, 0.5761], ["O", 0.494, 0.0796, 0.4031], ["In", 0.9483, 0.6085, 0.5317], ["O", 0.3007, 0.3773, 0.6069], ["O", 0.5859, 0.5938, 0.8129], ["O", 0.3071, 0.6733, 0.8946], ["O", 0.5588, 0.5005, 0.6601], ["O", 0.3339, 0.4845, 0.2793], ["In", 0.2709, 0.1496, 0.5297], ["In", 0.8042, 0.6903, 0.8436], ["O", 0.6937, 0.1468, 0.4927], ["O", 0.8953, 0.9512, 0.2846], ["O", 0.3049, 0.9512, 0.6418], ["In", 0.218, 0.7948, 0.3047], ["In", 0.7575, 0.6211, 0.6225], ["In", 0.5095, 0.7368, 0.2945], ["In", 0.0455, 0.8724, 0.4251], ["In", 0.044, 0.5743, 0.4061], ["O", 0.9235, 0.9143, 0.8507], ["In", 0.5027, 0.7049, 0.8597], ["O", 0.7185, 0.867, 0.7638], ["In", 0.0827, 0.8915, 0.6165], ["O", 0.8027, 0.0577, 0.3936], ["In", 0.613, 0.3053, 0.5199], ["In", 0.755, 0.9184, 0.6334], ["O", 0.6791, 0.7317, 0.9018], ["O", 0.3602, 0.7556, 0.2503], ["O", 0.7064, 0.5332, 0.5442], ["In", 0.1351, 0.9666, 0.8446], ["O", 0.5481, 0.382, 0.3709], ["O", 0.0185, 0.3162, 0.5994], ["O", 0.5889, 0.7419, 0.5814], ["In", 0.8137, 0.4102, 0.2897], ["In", 0.7271, 0.2108, 0.4156], ["In", 0.3809, 0.8649, 0.4168], ["O", 0.4769, 0.958, 0.561], ["O", 0.0228, 0.7249, 0.8311], ["In", 0.4791, 0.3825, 0.8424], ["O", 0.3784, 0.9949, 0.2877], ["In", 0.8784, 0.2502, 0.5354], ["O", 0.0838, 0.5054, 0.7961], ["In", 0.5966, 0.6141, 0.735], ["In", 0.5007, 0.169, 0.3304], ["In", 0.1056, 0.2264, 0.6483], ["O", 0.8553, 0.5935, 0.2459], ["O", 0.148, 0.5975, 0.3339], ["O", 0.9425, 0.6605, 0.4541], ["In", 0.4327, 0.5908, 0.6281], ["O", 0.0734, 0.86, 0.291], ["O", 0.1246, 0.9866, 0.7654], ["O", 0.4568, 0.0101, 0.7543], ["In", 0.6264, 0.9379, 0.5219], ["O", 0.9411, 0.3266, 0.2729], ["O", 0.1896, 0.8354, 0.3851], ["O", 0.481, 0.7524, 0.3707], ["O", 0.8165, 0.6668, 0.7613], ["O", 0.8505, 0.4121, 0.7197], ["O", 0.7405, 0.7529, 0.6775], ["In", 0.5532, 0.0995, 0.6214], ["O", 0.5168, 0.8242, 0.4611], ["O", 0.0317, 0.808, 0.6887], ["In", 0.2963, 0.7998, 0.589], ["O", 0.8802, 0.8246, 0.5876], ["O", 0.7128, 0.2194, 0.3352], ["O", 0.2803, 0.192, 0.8399], ["In", 0.8122, 0.015, 0.8228], ["O", 0.3519, 0.4267, 0.7605], ["In", 0.347, 0.2666, 0.4047], ["In", 0.189, 0.4502, 0.5468], ["O", 0.6153, 0.9464, 0.8589], ["In", 0.5438, 0.8805, 0.7361], ["O", 0.9182, 0.5755, 0.6144], ["O", 0.0149, 0.4644, 0.5175], ["O", 0.0418, 0.1971, 0.3302], ["O", 0.7403, 0.277, 0.5889], ["In", 0.0291, 0.2097, 0.4158], ["O", 0.7276, 0.3843, 0.4541], ["In", 0.4169, 0.2899, 0.6447], ["O", 0.401, 0.7289, 0.7959], ["In", 0.9179, 0.401, 0.6432], ["O", 0.4493, 0.6743, 0.7007], ["O", 0.2991, 0.9249, 0.8597], ["O", 0.009, 0.1721, 0.7933], ["O", 0.6965, 0.4869, 0.8791], ["O", 0.6159, 0.155, 0.2008], ["O", 0.3273, 0.2169, 0.3206], ["O", 0.2442, 0.1763, 0.6906], ["O", 0.8486, 0.7934, 0.3836], ["O", 0.5668, 0.2561, 0.8168], ["O", 0.1983, 0.7297, 0.7414], ["O", 0.5546, 0.234, 0.6772], ["In", 0.7299, 0.5446, 0.4107], ["O", 0.3759, 0.521, 0.5082], ["In", 0.9806, 0.628, 0.7503], ["In", 0.2599, 0.5548, 0.7441], ["O", 0.4179, 0.267, 0.4776], ["O", 0.4111, 0.487, 0.8924], ["In", 0.6375, 0.2393, 0.7453], ["O", 0.7487, 0.1549, 0.781], ["O", 0.2352, 0.6589, 0.4451], ["O", 0.25, 0.3919, 0.3953], ["O", 0.2597, 0.6074, 0.6046], ["O", 0.6158, 0.978, 0.6651], ["In", 0.9457, 0.9898, 0.5306], ["O", 0.1053, 0.9778, 0.4934], ["In", 0.8249, 0.1151, 0.3093], ["In", 0.8558, 0.7309, 0.3057], ["O", 0.1332, 0.0843, 0.3982], ["O", 0.9345, 0.0461, 0.6783], ["In", 0.1177, 0.0576, 0.316], ["In", 0.4985, 0.9667, 0.2334], ["In", 0.9539, 0.3097, 0.7624], ["In", 0.1269, 0.4084, 0.3181], ["O", 0.65, 0.9477, 0.2747], ["In", 0.6904, 0.8394, 0.4117], ["In", 0.5042, 0.0447, 0.8353], ["O", 0.0326, 0.2075, 0.4967], ["O", 0.8054, 0.0428, 0.5683], ["In", 0.6043, 0.6394, 0.5153], ["In", 0.2084, 0.2139, 0.7679], ["O", 0.8642, 0.5589, 0.3504], ["In", 0.3744, 0.5862, 0.4323], ["O", 0.6329, 0.6425, 0.2952], ["In", 0.2509, 0.9353, 0.7187], ["H", 0.9326, 0.6356, 0.2225], ["H", 0.5954, 0.2203, 0.2195], ["H", 0.8818, 0.9475, 0.2483], ["H", 0.3219, 0.5004, 0.244], ["H", 0.3219, 0.7439, 0.9194], ["H", 0.6371, 0.6455, 0.9211], ["H", 0.7317, 0.4252, 0.8702], ["H", 0.3112, 0.4397, 0.8973]]}, "structure_after_r2scan": {"lattice_angstrom": [[11.0, 0.0, 0.0], [-5.5, 9.526, 0.0], [0.0, 0.0, 26.361]], "sites_fractional": [["Mo", 0.1902, 0.7248, 0.0671], ["S", 0.8577, 0.3931, 0.0067], ["S", 0.8545, 0.3904, 0.1256], ["Mo", 0.3578, 0.0607, 0.0658], ["S", 0.0245, 0.7254, 0.0073], ["S", 0.0229, 0.7249, 0.1259], ["Mo", 0.1903, 0.2258, 0.0662], ["S", 0.8579, 0.8911, 0.0064], ["S", 0.8571, 0.8926, 0.1254], ["Mo", 0.3562, 0.5591, 0.0667], ["S", 0.0247, 0.2269, 0.0066], ["S", 0.0229, 0.2244, 0.1253], ["Mo", 0.5252, 0.8926, 0.0657], ["S", 0.1894, 0.5587, 0.0076], ["S", 0.1892, 0.5576, 0.1263], ["Mo", 0.5234, 0.3932, 0.0651], ["S", 0.1899, 0.059, 0.0068], ["S", 0.191, 0.0597, 0.1254], ["Mo", 0.6907, 0.7259, 0.066], ["S", 0.3555, 0.393, 0.0069], ["S", 0.3575, 0.3923, 0.1255], ["Mo", 0.8579, 0.0583, 0.0651], ["S", 0.5226, 0.7246, 0.0071], ["S", 0.5245, 0.7264, 0.1256], ["Mo", 0.69, 0.2254, 0.0652], ["S", 0.3565, 0.8916, 0.0073], ["S", 0.3598, 0.8948, 0.1253], ["Mo", 0.8567, 0.5586, 0.0663], ["S", 0.5232, 0.226, 0.0057], ["S", 0.5247, 0.2287, 0.1238], ["Mo", 0.024, 0.8921, 0.0664], ["S", 0.6916, 0.5599, 0.0068], ["S", 0.6892, 0.5585, 0.1251], ["Mo", 0.023, 0.3921, 0.0666], ["S", 0.6907, 0.0584, 0.0058], ["S", 0.6933, 0.0597, 0.1238], ["O", 0.1185, 0.7753, 0.5552], ["In", 0.2157, 0.7182, 0.8299], ["O", 0.5769, 0.3091, 0.266], ["O", 0.567, 0.5883, 0.4318], ["In", 0.9097, 0.8734, 0.7276], ["In", 0.4724, 0.4042, 0.2947], ["O", 0.1142, 0.0756, 0.5851], ["O", 0.7447, 0.8328, 0.4854], ["O", 0.9412, 0.3318, 0.3956], ["O", 0.1375, 0.3401, 0.7146], ["O", 0.4411, 0.1899, 0.5729], ["O", 0.4759, 0.0557, 0.3986], ["In", 0.9383, 0.5948, 0.5282], ["O", 0.2917, 0.3603, 0.6077], ["O", 0.6002, 0.6127, 0.8153], ["O", 0.3166, 0.6911, 0.8965], ["O", 0.5525, 0.4845, 0.6614], ["O", 0.3123, 0.4611, 0.275], ["In", 0.2579, 0.1255, 0.5269], ["In", 0.8074, 0.6849, 0.8459], ["O", 0.6908, 0.1292, 0.4859], ["O", 0.8745, 0.9264, 0.2792], ["O", 0.3085, 0.9428, 0.6392], ["In", 0.1983, 0.7719, 0.2998], ["In", 0.7331, 0.6124, 0.6146], ["In", 0.4871, 0.7121, 0.2896], ["In", 0.0275, 0.8493, 0.4213], ["In", 0.0236, 0.5521, 0.4001], ["O", 0.9191, 0.9067, 0.851], ["In", 0.5119, 0.7137, 0.864], ["O", 0.7237, 0.8696, 0.7608], ["In", 0.073, 0.8762, 0.6139], ["O", 0.783, 0.0319, 0.3877], ["In", 0.5996, 0.2907, 0.5148], ["In", 0.7508, 0.9066, 0.6318], ["O", 0.6815, 0.7291, 0.9083], ["O", 0.3374, 0.7321, 0.2457], ["O", 0.6877, 0.5136, 0.5375], ["In", 0.1323, 0.9634, 0.8433], ["O", 0.5269, 0.3593, 0.3674], ["O", 0.9992, 0.3044, 0.6056], ["O", 0.586, 0.702, 0.584], ["In", 0.7933, 0.3856, 0.2843], ["In", 0.7104, 0.1887, 0.4096], ["In", 0.3621, 0.8405, 0.4111], ["O", 0.4681, 0.9335, 0.5571], ["O", 0.0235, 0.7224, 0.8344], ["In", 0.4767, 0.3834, 0.8376], ["O", 0.3585, 0.9726, 0.2834], ["In", 0.8719, 0.2318, 0.532], ["O", 0.0989, 0.5067, 0.7922], ["In", 0.6067, 0.6071, 0.7366], ["In", 0.4818, 0.1466, 0.3261], ["In", 0.1035, 0.2112, 0.6471], ["O", 0.8368, 0.5711, 0.2412], ["O", 0.1255, 0.5729, 0.3282], ["O", 0.9267, 0.6389, 0.4508], ["In", 0.4229, 0.5717, 0.6325], ["O", 0.0525, 0.8357, 0.2862], ["O", 0.1111, 0.9811, 0.7645], ["O", 0.4649, 0.0144, 0.7501], ["In", 0.6182, 0.9261, 0.5143], ["O", 0.9209, 0.3024, 0.2666], ["O", 0.1701, 0.8131, 0.3798], ["O", 0.4595, 0.7287, 0.3661], ["O", 0.8193, 0.6524, 0.7608], ["O", 0.8728, 0.4089, 0.7151], ["O", 0.7388, 0.7419, 0.6762], ["In", 0.5399, 0.0762, 0.6172], ["O", 0.4967, 0.8, 0.4572], ["O", 0.0342, 0.8015, 0.6865], ["In", 0.2881, 0.7837, 0.5889], ["O", 0.8738, 0.8144, 0.5841], ["O", 0.6934, 0.1948, 0.3297], ["O", 0.281, 0.185, 0.8369], ["In", 0.8143, 0.0122, 0.8221], ["O", 0.3895, 0.4142, 0.7654], ["In", 0.3263, 0.2405, 0.401], ["In", 0.1783, 0.4387, 0.5517], ["O", 0.618, 0.9507, 0.8571], ["In", 0.541, 0.872, 0.7356], ["O", 0.8926, 0.5618, 0.6091], ["O", 0.0066, 0.4486, 0.519], ["O", 0.021, 0.1728, 0.325], ["O", 0.7195, 0.2531, 0.5774], ["In", 0.0086, 0.1849, 0.4107], ["O", 0.7102, 0.3616, 0.4482], ["In", 0.4228, 0.2765, 0.6426], ["O", 0.4067, 0.725, 0.7975], ["In", 0.8606, 0.3739, 0.6358], ["O", 0.449, 0.6593, 0.7042], ["O", 0.3038, 0.9299, 0.8568], ["O", 0.0132, 0.176, 0.8023], ["O", 0.6867, 0.4783, 0.8794], ["O", 0.6091, 0.1417, 0.2057], ["O", 0.3062, 0.1923, 0.3168], ["O", 0.2611, 0.1529, 0.6909], ["O", 0.8277, 0.7669, 0.38], ["O", 0.5735, 0.2605, 0.812], ["O", 0.207, 0.7523, 0.7471], ["O", 0.5962, 0.2467, 0.6679], ["In", 0.7097, 0.5225, 0.4067], ["O", 0.3545, 0.504, 0.5067], ["In", 0.9916, 0.6291, 0.7458], ["In", 0.2843, 0.5349, 0.755], ["O", 0.4001, 0.2434, 0.4739], ["O", 0.4058, 0.4884, 0.8872], ["In", 0.6438, 0.2358, 0.7417], ["O", 0.7557, 0.1538, 0.7766], ["O", 0.2143, 0.636, 0.4392], ["O", 0.2305, 0.3661, 0.3919], ["O", 0.2552, 0.5948, 0.6083], ["O", 0.6045, 0.9573, 0.6616], ["In", 0.9311, 0.9695, 0.5261], ["O", 0.0916, 0.9539, 0.4903], ["In", 0.8034, 0.0889, 0.3029], ["In", 0.8349, 0.7062, 0.3017], ["O", 0.1113, 0.059, 0.394], ["O", 0.9342, 0.0328, 0.6754], ["In", 0.0973, 0.0334, 0.3115], ["In", 0.4764, 0.944, 0.2287], ["In", 0.9638, 0.3059, 0.7618], ["In", 0.104, 0.3836, 0.3129], ["O", 0.6273, 0.9216, 0.269], ["In", 0.6692, 0.8145, 0.4069], ["In", 0.5064, 0.0492, 0.832], ["O", 0.0126, 0.18, 0.492], ["O", 0.7911, 0.0235, 0.5651], ["In", 0.581, 0.6176, 0.5112], ["In", 0.2028, 0.2085, 0.7656], ["O", 0.8438, 0.5334, 0.3463], ["In", 0.3506, 0.5598, 0.4294], ["O", 0.6122, 0.6195, 0.2922], ["In", 0.2525, 0.9471, 0.7167], ["H", 0.9231, 0.6193, 0.2221], ["H", 0.5771, 0.2033, 0.2209], ["H", 0.864, 0.9212, 0.2427], ["H", 0.3001, 0.4709, 0.2391], ["H", 0.3316, 0.7697, 0.9174], ["H", 0.6339, 0.6377, 0.9244], ["H", 0.7185, 0.4142, 0.8698], ["H", 0.3091, 0.4406, 0.8978]]}, "definitions": "The barrier for holes is the channel's valence edge less the insulator's, and that for electrons is the insulator's conduction edge less the channel's. By our own rule, the glass's valence edge passes over one filled level for every 20 anions, which in oxides usually puts it 0.2 to 0.7 eV under the highest, and with nitrogen can put it further. Its conduction edge passes over up to as many empty levels that are spread over fewer than ten atoms.", "run_times": ["r²SCAN and HSE06 on the channel in our DFT code, 2 runs (3 to 12 atoms): 8 to 30 s each on 16 vCPUs (AMD EPYC, Intel Xeon).", "melt, quench and vibrations of the glass with PET-MAD, 6 runs (115 atoms): 1,498 to 3,510 s each on 4 vCPUs (AMD EPYC, Intel Xeon).", "r²SCAN relaxation of the glass in our DFT code, 6 runs (115 atoms): 99 to 531 s each on 16 vCPUs (AMD EPYC, Intel Xeon).", "levels of the glass in our DFT code, once with HSE06 and twice with dielectric-dependent PBE0, 6 runs (115 atoms): 359 to 813 s each on 16 vCPUs (AMD EPYC, Intel Xeon).", "melt and quench of the film with PET-MAD, 16 runs (142 atoms): 1,908 to 4,315 s each on 4 vCPUs (AMD EPYC).", "relaxation of the sheet on the film with PET-MAD and D3, 16 runs (178 atoms): 395 to 1,092 s each on 4 vCPUs (AMD EPYC).", "r²SCAN+rVV10 relaxation of the stack in our DFT code, 16 runs (178 atoms): 59 to 210 s each on 16 vCPUs (AMD EPYC, Intel Xeon)."]}